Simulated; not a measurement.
{"formula": "ScMn5Al7", "space_group": "Imm2", "property": "relaxed structure and formation energy", "method": {"name": "r²SCAN", "program": "dft", "known_error": "On magnetic metals in our tests, it missed measured formation enthalpies by 0.08 eV per atom and volumes by 2% on average. Its competing phases and elements may have used any of our builds. Put on one zero, their energies agreed within 0.13 meV per atom in nine of ten, but about one magnetic run in fifty ended in another state."}, "notes": ["A learned potential took the relaxation's first steps, and DFT finished it. No distortion of lower symmetry was looked for, except any that an order of spins or orbitals brings, so the crystal may be unstable against one.", "The hull is built from a list of measured and predicted phases of these elements, in the same method. Most of those were relaxed by a learned potential and then loosely by DFT, which in a few left the potential's cell as it was.", "In our tests the cohesive energies of 22 transition metals missed by 0.4 eV per atom on average, and a compound carries its elements' errors in proportion.", "The states at the Fermi level are averaged over about 0.1 eV.", "A label such as Mn1 counts that element's sites, in the structure's order.", "The formation energy is relative to hcp Sc (ferromagnetic in r²SCAN, unlike the real metal; the moments lower that metal by about 40 meV per Sc atom), antiferromagnetic δ-Mn (lower in r²SCAN than its usual form) and fcc Al.", "Our list of phases has no other structure of this formula, so none was compared.", "r²SCAN can give a metal moments that are too large, or that the real one lacks, and can choose the wrong order.", "r²SCAN's large moments on Mn made several metals' volumes over 5% too large in our tests."], "caution": "Some of these results are doubtful; see the notes after them.", "values": {"formation_energy_eV_per_atom": -0.298, "energy_above_hull_meV_per_atom": 74, "cohesive_energy_eV_per_atom": 3.78, "band_gap_eV": 0.0, "states_at_fermi_level_per_eV_per_atom": 0.52, "unenhanced_sommerfeld_coefficient_mJ_per_K2_per_mol_of_atoms": 1.23, "density_g_per_cm3": 4.3, "volume_Å3_per_atom": 15.11, "magnetic_order": "antiferromagnetic", "kind_of_order_is_decided_in_this_method": true, "net_moment_μB_per_formula_unit": 0.0, "dimensions_of_bonding": 3, "is_polar": true, "nearest_neighbours_Å": {"Mn–Mn": 2.51, "Mn–Al": 2.53, "Sc–Al": 2.92}, "neighbours": {"Sc": "10 Al at 2.92 to 3.21 Å and 10 Mn (2 at 3.30, 4 at 3.35 and 4 at 3.36 Å)", "Mn1": "4 Mn at 2.54 Å, 6 Al (2 at 2.69, 2 at 2.72 and 2 at 2.74 Å) and 2 Sc at 3.30 Å [distorted icosahedron]", "Mn2": "3 Mn (1 at 2.51, 1 at 2.54 and 1 at 2.61 Å), 7 Al at 2.53 to 2.68 Å and 2 Sc at 3.35 and 3.36 Å [icosahedron]", "Al1": "4 Mn at 2.67 Å, 9 Al (5 at 2.75 to 2.88 and 4 at 3.27 Å) and 1 Sc at 2.92 Å", "Al2": "6 Mn (4 at 2.65 and 2 at 2.74 Å), 7 Al (1 at 2.78, 2 at 2.89 and 4 at 3.20 Å) and 1 Sc at 3.07 Å", "Al3": "4 Mn at 2.54 Å, 6 Al (2 at 2.73, 2 at 2.75 and 2 at 2.83 Å) and 2 Sc at 3.21 Å [distorted icosahedron]", "Al4": "5 Mn (2 at 2.53, 2 at 2.59 and 1 at 2.72 Å), 5 Al at 2.73 to 2.89 Å and 2 Sc at 3.16 Å [distorted icosahedron]", "Al5": "5 Mn (2 at 2.64, 2 at 2.68 and 1 at 2.69 Å), 8 Al (4 at 2.79 to 2.83 and 4 at 3.20 to 3.27 Å) and 1 Sc at 2.98 Å"}, "lowest_mixture_of_other_formulas": [{"formula": "MnAl", "space_group": "P4/mmm", "share_of_atoms": 0.769, "formation_energy_eV_per_atom": -0.324, "structure_is_from": "the Materials Project"}, {"formula": "ScAl2", "space_group": "Fd-3m", "share_of_atoms": 0.231, "formation_energy_eV_per_atom": -0.53, "structure_is_from": "the Materials Project"}], "energy_above_that_mixture_meV_per_atom": 74}, "structure": {"cell": {"a": 5.121, "b": 8.752, "c": 8.766}, "sites": [["Sc", "2a", 0, 0, 0], ["Mn", "2b", 0, 0.5, 0.2622], ["Mn", "8e", 0.2448, 0.2487, 0.7462], ["Al", "2a", 0, 0, 0.333], ["Al", "2a", 0, 0, 0.6502], ["Al", "2b", 0, 0.5, 0.7201], ["Al", "4d", 0, 0.2893, 0.4907], ["Al", "4d", 0, 0.3404, 0.0004]], "relaxed_in": "r²SCAN", "before_relaxation": {"source": "a calculated one from the Alexandria database", "space_group": "Imm2", "cell": {"a": 4.942, "b": 8.657, "c": 8.604}, "sites": [["Sc", "2a", 0, 0, 0], ["Mn", "2b", 0, 0.5, 0.2709], ["Mn", "8e", 0.2406, 0.2506, 0.7568], ["Al", "2a", 0, 0, 0.3397], ["Al", "2a", 0, 0, 0.6698], ["Al", "2b", 0, 0.5, 0.7292], ["Al", "4d", 0, 0.296, 0.4993], ["Al", "4d", 0, 0.3383, 0.0135]]}}, "notes_on_the_results": {"notes": ["The relaxed crystal is itself among the listed phases, one from Alexandria.", "In its magnetic order, a distortion strains the crystal by up to 0.5% and shifts atoms by up to 0.06 Å, which is averaged out in the structure that is given."]}, "run_times": {"relaxation_and_ground_state": ["The learned potential PET-OMat, first guess at the structure, which DFT may not use (13 atoms): 8 s on 4 vCPUs (Intel Xeon).", "r²SCAN single point, 15 runs: from 12 s (13 atoms, 256 k-points, light settings) to 2.1 min (13 atoms, 256 k-points, spin-polarised, light settings) on 4 vCPUs, summing to 12 min.", "r²SCAN single point, 16 runs (spin-polarised): from 11 s (13 atoms, 256 k-points, light settings) to 60 s (26 atoms, 288 k-points) on 16 vCPUs (AMD EPYC), summing to 5.6 min.", "r²SCAN relaxation, 5 runs (spin-polarised): from 15 s (13 atoms, 180 k-points, 6 steps) to 63 s (26 atoms, 120 k-points, 6 steps) on 16 vCPUs (AMD EPYC), summing to 2.7 min.", "r²SCAN relaxation, 2 runs (13 atoms, 180 k-points, spin-polarised, 6 steps): 1.7 to 1.8 min each on 4 vCPUs (Intel Xeon 6975P-C).", "r²SCAN single point, 2 runs (13 atoms, 256 k-points, spin-polarised, light settings): 52 s to 1.7 min each on 4 vCPUs (Intel Xeon 6975P-C).", "r²SCAN single point (13 atoms, 180 k-points, spin-polarised, light settings): 17 s on 16 vCPUs (Intel Xeon).", "r²SCAN single point with band energies (26 atoms, 288 k-points, bands at 191 k-points, spin-polarised): 2.2 min on 16 vCPUs (AMD EPYC).", "Together these used 4.1 vCPU-hours."]}}